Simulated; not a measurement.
{"material": "amorphous Si₅₃Mg₃₉La₈ oxynitride with 15% N", "nominal_atomic_percent": {"La": 3.25, "Mg": 15.85, "N": 8.9, "O": 50.45, "Si": 21.54}, "how_its_cells_were_made": "The learned potential PET-MAD-S 1.6 cooled 6 melts of about 100 atoms (starting temperature 3700 to 4000 K) at 82 to 89 K/ps, with its pressure corrected to DFT's, to 45% of their starting temperature, and then to 300 K in a few ps. VASP, in r²SCAN+rVV10 without spin, then relaxed each glass's atoms and volume at 0 K. Springs kept the hot anions from pairing. So fast a quench leaves more disorder than a real glass has, and the composition may really crystallise or unmix.", "cell": "Number 3 of 6. One cell's values scatter about the glass's.", "atoms_in_the_cell": {"La": 3, "Mg": 16, "N": 9, "O": 51, "Si": 22}, "structure": {"method": "A learned potential's quench, last relaxed in r²SCAN+rVV10 by our DFT code.", "cubic_cell_side_angstrom": 10.694, "positions_angstrom": {"La": [[10.29, 7.09, 4.4], [5.74, 7.52, 10.59], [8.83, 0.22, 5.37]], "Mg": [[7.65, 6.14, 7.96], [3.22, 4.69, 0.73], [2.56, 7.54, 2.21], [1.95, 10.05, 10.41], [4.03, 10.31, 8.43], [6.67, 4.92, 5.02], [8.12, 8.7, 2.23], [0.31, 2.73, 4.61], [6.33, 3.07, 1.2], [8.77, 3.64, 10.03], [0.31, 0.95, 8.06], [0.13, 4.85, 1.06], [9.7, 1.22, 1.95], [1.9, 10.54, 3.08], [3.76, 6.86, 5.39], [3.09, 1.19, 6.03]], "N": [[6.85, 9.26, 6.45], [5.32, 8.33, 4.68], [4.38, 2.25, 4.62], [4.67, 7.06, 2.22], [9.39, 10.4, 8.6], [6.93, 3.03, 5.58], [7.72, 8.07, 8.93], [8.33, 4.12, 7.83], [6.29, 0.31, 4.39]], "O": [[3.67, 6.69, 7.49], [2.76, 3.85, 3.09], [3.75, 4.16, 8.32], [3.33, 1.57, 1.96], [2.3, 6.53, 4.12], [1.32, 9.21, 4.34], [6.65, 10.61, 8.87], [1.49, 8.42, 0.81], [8.02, 1.83, 10.09], [10.5, 2.66, 6.49], [10.12, 8.97, 5.96], [5.15, 8.69, 8.59], [4.27, 10.35, 6.33], [10.29, 2.78, 0.8], [2.49, 9.06, 8.78], [5.94, 2.81, 8.19], [7.61, 7.08, 1.23], [10.06, 5.45, 10.03], [7.29, 6.5, 6.0], [1.71, 5.71, 1.87], [8.07, 8.24, 4.19], [6.1, 9.4, 2.25], [1.82, 8.01, 6.53], [5.9, 5.8, 8.64], [5.77, 0.99, 1.24], [9.48, 5.54, 2.39], [3.49, 9.34, 2.8], [3.92, 6.05, 10.16], [1.66, 6.53, 8.93], [7.65, 4.43, 0.74], [4.85, 5.45, 4.45], [10.5, 2.96, 8.93], [9.62, 8.9, 0.1], [8.15, 0.02, 2.21], [10.07, 8.32, 2.52], [10.67, 5.26, 7.45], [6.92, 5.43, 3.08], [1.77, 3.72, 10.65], [0.49, 10.57, 1.6], [8.02, 1.5, 7.41], [3.79, 10.62, 10.51], [0.55, 4.64, 4.21], [1.34, 0.09, 6.59], [4.93, 4.42, 1.77], [4.48, 2.52, 10.36], [1.21, 1.11, 9.85], [9.82, 1.45, 3.88], [1.95, 1.58, 4.16], [10.22, 7.69, 8.49], [6.75, 2.19, 2.99], [3.57, 1.55, 7.99]], "Si": [[6.03, 2.08, 4.5], [7.24, 2.94, 7.22], [6.97, 7.94, 5.32], [6.64, 9.12, 8.16], [4.27, 1.18, 0.65], [5.23, 5.59, 2.86], [8.08, 0.75, 8.91], [0.07, 9.02, 1.27], [5.52, 9.9, 5.48], [6.62, 0.4, 2.59], [8.0, 5.62, 1.8], [1.01, 9.35, 5.9], [2.39, 7.67, 8.03], [4.41, 2.71, 8.67], [1.84, 5.14, 3.41], [4.32, 5.64, 8.65], [0.73, 2.58, 10.31], [9.24, 8.81, 9.18], [9.99, 3.76, 7.55], [0.09, 6.2, 8.82], [3.23, 2.34, 3.46], [4.89, 8.56, 2.99]]}}, "density": {"method": "The volume that VASP's r²SCAN+rVV10 gave after the learned potential's quench.", "known_error": "It was 4% from the measured density (root mean square) in 45 oxide glasses and dense films.", "g_per_cm3": 3.21}, "thermal_conductivity": {"method": "Calculated by the harmonic theory of Allen and Feldman, in r²SCAN+rVV10 without spin, by our plane-wave PAW DFT code. That relaxed the cell's atoms again at its volume, to 0.003 eV/Å, and found its force constants by perturbation theory, at 500 eV and Γ. They were interpolated to 4×4×4 wavevectors, with the long-ranged forces of the Born charges. A mode's diffusivity sums its couplings to the others by the heat flux, and we gave that sum's delta function a Gaussian's standard deviation of 1.4 meV, which is four spacings of the lower half of the modes. The modes have Bose–Einstein statistics, and the structure is frozen at every temperature. Anharmonicity, the long free paths of sound waves, any electrons' heat and a film's interfaces are left out.", "known_error": "It usually reads low, and it failed its check on films. For about 55 bulk oxide glasses at room temperature, it gave a median 0.8 of the measured value, and 0.65 to 1.1 for eight in ten. About a quarter of those were measured as diffusivities, which we multiplied by our own heat capacities. For 19 oxide and nitride films the median was 0.8 too, but that range was 0.5 to 1.6, and it predicted the changes between one laboratory's films no better than assuming none. In–Zn and In–Ga–Zn oxides read 0.45 to 0.75, and no oxide of Hf or Zr could be checked. Other temperatures are nearly unchecked, and the cold values can be much lower still, as Si₃N₄'s was at 100 K.", "at_300_k_w_per_m_k": 1.03, "along_x_y_and_z_at_300_k_w_per_m_k": [0.962, 1.12, 1.01], "by_temperature_w_per_m_k": {"100 K": 0.472, "150 K": 0.695, "200 K": 0.849, "250 K": 0.955, "300 K": 1.03, "400 K": 1.13, "500 K": 1.19, "600 K": 1.22}}, "dielectric_response": {"method": "Perturbation theory in r²SCAN+rVV10 by our DFT code, on a shifted 2×2×2 mesh, with the ions' part from the harmonic modes at Γ. One soft mode can dominate that part in a cell.", "known_error": "These weren't themselves checked against measurements. In 356 oxide cells both constants were a median 2% above those of a method in VASP, whose static constant erred by about 25% against measured oxides. That one was 1.6 to 1.8 times too high for five of nine films with much La or Zr, and only 0.4 to 0.6 of the four highest measured constants, those of Nb₂O₅, SrTa₂O₆, LaLuO₃ and a bismuth borate.", "electronic_dielectric_constant": 2.91, "static_dielectric_constant": 9.75, "mean_born_charges_e": {"La": 3.85, "Mg": 2.08, "N": -2.16, "O": -1.81, "Si": 3.05}}, "run_times": ["r²SCAN+rVV10 relaxation, perturbation theory with a field and Allen–Feldman sums in our DFT code (101 atoms): 473 s on 16 vCPUs (AMD EPYC)."]}